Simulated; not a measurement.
{"material": "amorphous SiO₂/largely crystalline HfO₂ with an oxide layer of 75% La and 25% Ac", "family": "dipole layers between amorphous silica and largely crystalline hafnia", "design": {"dopant": "Ac", "codopant": "La", "share": 75}, "added_cations_1e14_per_cm2": {"Ac": 1.81, "La": 5.44}, "method": "Learned potentials made this structure. NEP89 quenched the two films, and PET-MAD relaxed them, and then, with every mass set to 25 u, melted the middle of the stack at 5000 K, held it at 3200 K for 4.5 ps, cooled it to 1400 K in 9 ps and then to 100 K, and relaxed it. r²SCAN at 500 eV (PAW, Γ point, dipole correction) then relaxed it for up to 12 steps, towards 0.12 eV/Å. Atoms tagged 0 stayed where the potentials put them, and those tagged 2 moved as one body. The undoped stacks' and crystalline oxides' values were calculated beforehand in the DFT code, with the same PAW files. A threshold shift is the vacuum step of a blank, which is the same stack with a layer of HfO₂, less this stack's.", "check_against_measurements": "This method missed its check: for six elements, differences between mean shifts were 0.32 V off, where 0.25 was allowed and predicting no change gives 0.44. That supports a large change's direction, and not its size. The other quantities are unchecked. No measured shift was compared for Ac.", "limits": "There is no silicon channel, gate metal or fixed charge, and the layer was put at the interface by hand. The potentials have no explicit long-range electrostatics. PET-MAD's energies favour large dipoles more than r²SCAN's do, so it probably exaggerates differences between layers. The slab's free faces can set its gap. The melt's height is fixed by an assumed volume for each oxide, which the added thickness mostly repeats.", "note": "This is one small glass. Its step scatters from glass to glass by 0.6 to 1.2 V, depending on the layer, so only the mean of many is a prediction. A state's shares are as the DFT code divides it among the atoms, and another division would give other shares.", "zero_of_the_shifts": "The blank only adds HfO₂ to HfO₂, which should shift nothing, yet its vacuum step lies 0.26 ± 0.05 V from that of the stack with no layer, for an unknown cause. So the zero of these shifts is unsure by about that much, and those from the blank were mostly more negative than the measured ones.", "threshold_shift_of_all_cells_V": {"mean": -0.598, "standard_error": 0.068, "cells": 128, "mean_from_the_stack_with_no_layer": -0.333}, "r2SCAN": {"vacuum_step_hafnia_less_silica_eV": 0.412, "slab_gap_eV": 3.307, "highest_filled_state_shares": {"O": 0.95, "Si": 0.0, "Hf": 0.05, "Ac": 0.0, "La": 0.0}, "lowest_empty_state_shares": {"O": 0.61, "Si": 0.09, "Hf": 0.02, "Ac": 0.01, "La": 0.27}, "threshold_shift_V": -1.583, "largest_force_left_eV_per_angstrom": 0.07, "dopants": {"Ac": {"effective_coordination_number": 5.97, "oxygen_bond_angstrom": 2.543, "share_of_its_oxygens_on_Si": 0.46, "share_of_its_oxygens_on_Hf": 0.54}, "La": {"effective_coordination_number": 4.89, "oxygen_bond_angstrom": 2.383, "share_of_its_oxygens_on_Si": 0.36, "share_of_its_oxygens_on_Hf": 0.59}}, "Si_O_Si_bridges": 43, "oxygens_on_one_Si": 10, "O_O_bonds": 0}, "structure_from_the_learned_potentials": {"cell_angstrom": [10.5, 10.5, 30.0], "elements": "O O O O O Si Si O O O O O O O Si O O Si O O O Si Si Si Si O O Si O O O Si O Si O O O O O O O Si O O O Si O Si O O Si Si O O Si O Si O O Si Si O O O Si O Si O O Si O Si Hf Hf Hf Hf Hf O O O O Hf O O Hf O Hf Hf Hf O O O O Hf O Hf O O O O O O O O O O O O O O O Hf Hf O Hf O Hf O O O Hf O Hf O O O O Hf O Hf O Hf Hf Hf O O O O O O O O O Hf O Ac O O O La La Ac O O O La La O La O O O La O", "tags": "11101111001111100001111010001011000001101101100001000001001011000110000121212121212221212211122211122221221121121221221211112211111121221221221111111111111111111111", "positions_angstrom": [[3.072, 8.56, 13.313], [2.115, 8.1, 10.899], [2.056, 4.636, 10.296], [6.349, 4.383, 5.941], [7.077, 8.876, 9.624], [1.715, 8.381, 12.478], [1.623, 3.886, 11.689], [5.063, 7.502, 11.57], [3.03, 7.819, 6.293], [0.044, 4.913, 8.671], [10.266, 0.242, 10.192], [7.922, 3.425, 12.304], [0.602, 9.706, 12.55], [6.068, 5.15, 11.68], [0.224, 8.298, 17.398], [4.617, 9.996, 6.461], [5.6, 1.878, 5.947], [1.66, 4.864, 8.728], [2.139, 3.711, 7.695], [7.69, 7.246, 11.601], [8.522, 9.705, 11.908], [6.373, 3.541, 11.821], [2.462, 9.038, 9.604], [7.954, 4.515, 6.205], [6.254, 6.613, 11.025], [3.749, 8.804, 8.642], [10.024, 2.492, 7.627], [2.183, 3.877, 6.074], [6.305, 2.824, 10.351], [4.959, 3.397, 8.02], [3.378, 4.88, 15.504], [9.331, 3.024, 11.645], [3.728, 3.622, 5.644], [8.817, 10.15, 6.341], [9.662, 0.844, 5.609], [1.021, 2.878, 5.479], [1.15, 9.013, 8.64], [3.774, 0.884, 12.393], [6.381, 6.42, 9.426], [2.187, 6.271, 8.132], [0.024, 4.042, 12.056], [3.036, 1.313, 11.044], [5.723, 0.973, 8.42], [9.583, 8.295, 9.993], [0.852, 7.222, 13.205], [6.803, 7.678, 8.492], [1.872, 5.429, 5.666], [10.202, 9.527, 9.124], [5.679, 7.827, 7.323], [2.58, 0.011, 10.234], [5.149, 3.364, 6.392], [10.038, 2.383, 5.999], [9.385, 9.998, 7.842], [8.171, 4.303, 7.82], [5.798, 0.552, 6.838], [3.89, 2.173, 9.996], [9.48, 3.697, 8.568], [8.848, 3.365, 5.459], [9.68, 1.556, 12.317], [4.233, 8.568, 7.128], [8.202, 8.536, 10.779], [9.194, 3.059, 10.031], [7.244, 10.468, 6.458], [8.555, 5.945, 5.688], [9.135, 7.288, 6.408], [1.789, 2.274, 11.452], [5.263, 2.337, 9.194], [8.223, 7.359, 7.767], [0.26, 7.228, 6.585], [1.817, 6.752, 6.621], [8.934, 8.699, 5.606], [9.966, 0.074, 11.766], [0.968, 1.317, 24.105], [4.843, 4.635, 16.877], [3.563, 3.068, 23.02], [7.729, 3.352, 19.3], [8.811, 6.568, 22.997], [3.636, 3.013, 20.912], [2.446, 4.816, 22.725], [7.245, 10.314, 16.975], [7.691, 4.818, 22.712], [4.777, 4.685, 20.399], [4.934, 3.072, 24.494], [7.376, 10.062, 24.53], [6.228, 1.316, 24.116], [1.071, 3.31, 19.924], [3.564, 6.569, 23.017], [2.347, 2.697, 18.424], [8.809, 10.067, 22.996], [2.12, 3.065, 24.541], [7.931, 6.539, 17.055], [4.474, 9.458, 17.423], [5.784, 7.836, 14.282], [6.228, 4.817, 24.114], [10.178, 3.067, 24.472], [0.972, 4.815, 24.107], [10.319, 9.452, 16.303], [0.877, 1.206, 18.527], [3.881, 6.378, 20.841], [4.973, 1.324, 22.535], [4.973, 8.318, 22.533], [7.377, 6.568, 24.528], [2.118, 6.568, 24.534], [6.153, 0.604, 19.176], [7.692, 8.317, 22.709], [10.22, 1.321, 22.515], [6.616, 5.3, 19.71], [9.181, 4.874, 18.919], [10.221, 8.321, 22.517], [3.751, 4.25, 18.612], [9.446, 8.334, 18.567], [6.23, 8.315, 24.112], [7.955, 4.858, 15.979], [7.376, 3.069, 24.53], [0.972, 8.318, 24.105], [1.071, 6.596, 20.346], [3.561, 10.071, 23.016], [4.932, 10.071, 24.488], [1.601, 2.872, 16.555], [2.117, 10.068, 24.538], [0.118, 8.385, 20.409], [4.995, 0.365, 15.061], [4.745, 1.34, 20.447], [8.937, 10.111, 20.679], [10.179, 6.569, 24.471], [4.932, 6.569, 24.493], [1.399, 8.508, 18.468], [7.934, 6.636, 19.115], [9.032, 6.722, 20.827], [5.28, 0.704, 17.112], [3.772, 1.343, 18.619], [0.01, 4.925, 20.465], [8.809, 3.068, 22.997], [10.376, 1.276, 20.316], [2.445, 1.32, 22.722], [10.22, 4.816, 22.519], [0.978, 10.121, 20.68], [2.447, 8.321, 22.724], [4.971, 4.822, 22.534], [3.873, 10.121, 20.904], [10.176, 10.073, 24.47], [7.692, 1.317, 22.719], [4.632, 2.573, 16.483], [7.762, 10.034, 18.946], [9.476, 3.496, 15.93], [4.378, 6.007, 13.571], [5.341, 3.144, 12.96], [6.15, 2.939, 20.395], [0.352, 6.968, 16.452], [9.609, 7.883, 14.485], [6.068, 8.041, 16.497], [3.665, 8.269, 19.396], [6.778, 8.296, 19.114], [8.792, 1.526, 18.78], [6.921, 3.766, 17.452], [3.763, 2.302, 14.406], [5.148, 9.577, 13.043], [4.823, 6.517, 17.585], [0.872, 4.854, 15.311], [2.418, 4.346, 13.004], [6.116, 5.114, 15.243], [9.104, 3.087, 20.881], [10.082, 1.419, 16.718], [9.163, 5.788, 14.612]]}, "structure_after_r2SCAN": {"cell_angstrom": [10.5, 10.5, 30.0], "elements": "O O O O O Si Si O O O O O O O Si O O Si O O O Si Si Si Si O O Si O O O Si O Si O O O O O O O Si O O O Si O Si O O Si Si O O Si O Si O O Si Si O O O Si O Si O O Si O Si Hf Hf Hf Hf Hf O O O O Hf O O Hf O Hf Hf Hf O O O O Hf O Hf O O O O O O O O O O O O O O O Hf Hf O Hf O Hf O O O Hf O Hf O O O O Hf O Hf O Hf Hf Hf O O O O O O O O O Hf O Ac O O O La La Ac O O O La La O La O O O La O", "tags": "11101111001111100001111010001011000001101101100001000001001011000110000121212121212221212211122211122221221121121221221211112211111121221221221111111111111111111111", "positions_angstrom": [[3.007, 8.444, 13.357], [2.128, 8.193, 10.914], [2.056, 4.682, 10.286], [6.349, 4.383, 5.941], [7.085, 8.885, 9.603], [1.651, 8.396, 12.492], [1.548, 3.889, 11.625], [5.034, 7.516, 11.464], [3.03, 7.819, 6.293], [0.044, 4.913, 8.671], [10.242, 0.249, 10.176], [7.87, 3.427, 12.299], [0.652, 9.804, 12.537], [6.032, 5.148, 11.633], [0.098, 8.209, 17.139], [4.617, 9.996, 6.461], [5.6, 1.878, 5.947], [1.66, 4.864, 8.728], [2.139, 3.711, 7.695], [7.688, 7.22, 11.543], [8.551, 9.671, 11.898], [6.323, 3.542, 11.804], [2.459, 9.071, 9.592], [7.954, 4.515, 6.205], [6.231, 6.61, 10.988], [3.749, 8.804, 8.642], [10.024, 2.492, 7.627], [2.183, 3.877, 6.074], [6.319, 2.818, 10.328], [4.959, 3.397, 8.02], [3.308, 4.817, 15.374], [9.273, 3.029, 11.632], [3.728, 3.622, 5.644], [8.817, 10.15, 6.341], [9.662, 0.844, 5.609], [1.021, 2.878, 5.479], [1.15, 9.013, 8.64], [3.564, 0.861, 12.346], [6.387, 6.405, 9.39], [2.187, 6.271, 8.132], [-0.04, 4.065, 12.015], [2.94, 1.346, 10.969], [5.723, 0.973, 8.42], [9.585, 8.282, 9.97], [0.67, 7.254, 13.057], [6.803, 7.678, 8.492], [1.872, 5.429, 5.666], [10.202, 9.527, 9.124], [5.679, 7.827, 7.323], [2.55, 0.095, 10.061], [5.149, 3.364, 6.392], [10.038, 2.383, 5.999], [9.385, 9.998, 7.842], [8.171, 4.303, 7.82], [5.798, 0.552, 6.838], [3.892, 2.221, 10.016], [9.48, 3.697, 8.568], [8.848, 3.365, 5.459], [9.621, 1.561, 12.303], [4.233, 8.568, 7.128], [8.209, 8.524, 10.759], [9.162, 3.052, 10.014], [7.244, 10.468, 6.458], [8.555, 5.945, 5.688], [9.135, 7.288, 6.408], [1.662, 2.299, 11.281], [5.255, 2.338, 9.201], [8.223, 7.359, 7.767], [0.26, 7.228, 6.585], [1.817, 6.752, 6.621], [8.934, 8.699, 5.606], [9.968, 0.09, 11.756], [0.948, 1.198, 23.871], [4.774, 4.576, 16.74], [3.543, 2.948, 22.786], [7.688, 3.235, 19.091], [8.791, 6.448, 22.763], [3.598, 2.897, 20.694], [2.426, 4.697, 22.491], [7.168, 10.196, 16.753], [7.671, 4.699, 22.478], [4.727, 4.577, 20.189], [4.914, 2.952, 24.26], [7.356, 9.943, 24.296], [6.208, 1.197, 23.882], [1.045, 3.248, 19.614], [3.544, 6.45, 22.784], [2.32, 2.57, 18.135], [8.789, 9.948, 22.762], [2.1, 2.946, 24.308], [7.872, 6.427, 16.843], [4.408, 9.379, 17.188], [5.992, 7.882, 14.071], [6.208, 4.698, 23.88], [10.158, 2.948, 24.238], [0.952, 4.696, 23.873], [10.146, 9.351, 16.046], [0.845, 1.106, 18.284], [3.83, 6.252, 20.636], [4.953, 1.204, 22.301], [4.953, 8.198, 22.3], [7.357, 6.448, 24.294], [2.098, 6.449, 24.3], [6.129, 0.526, 18.966], [7.672, 8.198, 22.476], [10.2, 1.202, 22.282], [6.555, 5.187, 19.458], [9.124, 4.77, 18.691], [10.201, 8.202, 22.283], [3.67, 4.145, 18.423], [9.352, 8.228, 18.325], [6.21, 8.196, 23.878], [7.87, 4.747, 15.787], [7.356, 2.949, 24.296], [0.952, 8.199, 23.871], [1.022, 6.508, 20.064], [3.541, 9.951, 22.783], [4.912, 9.951, 24.255], [1.579, 2.708, 16.229], [2.097, 9.949, 24.304], [0.043, 8.285, 20.166], [4.924, 0.37, 14.89], [4.703, 1.233, 20.235], [8.912, 9.997, 20.433], [10.159, 6.449, 24.238], [4.912, 6.45, 24.26], [1.29, 8.44, 18.174], [7.884, 6.528, 18.914], [8.992, 6.608, 20.6], [5.216, 0.616, 16.942], [3.708, 1.206, 18.425], [-0.016, 4.825, 20.22], [8.789, 2.949, 22.763], [10.342, 1.153, 20.077], [2.425, 1.201, 22.488], [10.2, 4.697, 22.285], [0.945, 9.996, 20.423], [2.427, 8.202, 22.49], [4.951, 4.703, 22.3], [3.851, 10.022, 20.691], [10.156, 9.954, 24.237], [7.672, 1.198, 22.485], [4.504, 2.513, 16.377], [7.708, 9.93, 18.714], [9.418, 3.41, 15.717], [4.322, 6.013, 13.483], [5.259, 3.121, 12.889], [6.114, 2.84, 20.182], [0.212, 6.868, 16.215], [9.288, 7.779, 14.289], [6.005, 7.937, 16.358], [3.526, 8.162, 19.202], [6.731, 8.192, 18.886], [8.753, 1.41, 18.547], [6.858, 3.627, 17.23], [3.585, 2.31, 14.345], [5.062, 9.596, 12.982], [4.709, 6.442, 17.444], [0.768, 4.822, 15.095], [2.343, 4.296, 12.946], [6.021, 5.126, 15.11], [9.083, 2.969, 20.639], [10.023, 1.316, 16.48], [9.032, 5.661, 14.373]]}, "run_times": ["melt and quench of 2 cells with the learned potential PET-MAD, 64 runs (164 atoms): 1,995 to 6,386 s each on 4 vCPUs (AMD EPYC, Intel Xeon).", "r²SCAN relaxation, 128 runs (164 atoms): 280 to 3,078 s each on 16 vCPUs (AMD EPYC, Intel Xeon).", "HSE06 single point, 4 runs (164 atoms): 790 to 1,304 s each on 16 vCPUs (AMD EPYC, Intel Xeon)."]}